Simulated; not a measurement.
{"formula": "BaCuScTe2Se", "space_group": "Cmcm", "property": "phonon spectrum", "method": {"name": "harmonic phonons by finite displacements in r²SCAN+rVV10", "program": "The DFT code for the forces and phonopy 4.13 for the interpolation, with our own scripts for the force constants and sums", "known_error": "In our tests of r²SCAN on insulators without moments, the highest optical frequency at Γ, without any longitudinal shift, was typically 1.3% from the measured one (91 crystals) and the entropy at 298 K 1.2% (62), with nine in ten within about 6 and 4%, but one soft polar mode was 30% too low."}, "notes": ["The force constants are from frozen waves at 6 distinct wavevectors, on a superlattice that is at least 8 Å across.", "The LO–TO splitting is from Born charges and ε∞ found by perturbation theory with r²SCAN.", "The optical frequencies at Γ are without the shift of the longitudinal modes.", "On a superlattice under 10 Å across the displacements may be off by 5% or more, since it has few of the long waves on which they rest.", "The sums over the modes are given whether or not the crystal survives to each temperature, and leave out anharmonicity and thermal expansion.", "An instability between the calculated wavevectors could be missed, as could a weak one to a uniform strain.", "The Debye temperature is that of a Debye spectrum with the same mean frequency, and can lie far from the usual one, which rests on the sound waves.", "The dispersion's lines are in the reciprocal axes of the conventional cell, and run from Γ up to the wave that doubles the primitive cell. A point with * is interpolated, which is least sure for the lowest branches, and can make a real mode imaginary. At ζ = 0 the longitudinal modes have their shift for that direction. On a superlattice under 10 Å across, a low mode with * can be off by half or more, as one was in our test of HfVGe.", "Wavevectors q are in the reciprocal axes of the conventional cell. After ≡ comes the shortest equivalent one.", "The values leave out spin–orbit coupling.", "The remaining notes are on the crystal's structure and ground state.", "r²SCAN+rVV10 puts Cu's and Ag's filled d levels too high, so such a compound's gap is typically 0.6 to 1.1 eV too narrow, and can close.", "With spin–orbit coupling a gap in r²SCAN+rVV10 is usually too narrow, so it needn't be nearer the real one than the gap without."], "values": {"has_imaginary_modes": false, "highest_frequency_cm-1": 248, "optical_frequencies_at_gamma_cm-1": [52, 56, 58, 61, 67, 68, 70, 72, 77, 86, 91, 93, 95, 96, 103, 105, 115, 128, 143, 144, 151, 155, 156, 156, 160, 160, 160, 164, 170, 176, 202, 222, 232], "highest_longitudinal_frequency_at_gamma_cm-1": 248, "frequencies_at_zone_boundary_cm-1": {"q = (0, 0, 1/2)": [32, 32, 35, 35, 59, 59, 59, 59, 72, 72, 78, 78, 85, 85, 102, 102, 102, 102, 109, 109, 126, 126, 154, 154, 157, 157, 158, 158, 163, 163, 174, 174, 205, 205, 231, 231], "q = (1, 0, 0) ≡ (0, 1, 0)": [40, 45, 47, 49, 50, 51, 51, 60, 64, 67, 72, 81, 84, 84, 92, 93, 102, 103, 104, 120, 131, 145, 146, 152, 152, 155, 157, 160, 161, 161, 163, 170, 176, 203, 230, 246], "q = (1, 0, 1/2) ≡ (0, 1, 1/2)": [45, 45, 46, 46, 54, 54, 56, 56, 69, 69, 77, 77, 91, 91, 96, 96, 99, 99, 112, 112, 124, 124, 152, 152, 156, 156, 158, 158, 163, 163, 174, 174, 193, 193, 239, 239], "q = (1/2, 1/2, 0)": [49, 56, 58, 68, 68, 74, 76, 80, 82, 82, 86, 90, 92, 96, 97, 100, 102, 113, 119, 120, 122, 143, 149, 150, 154, 154, 156, 158, 162, 168, 170, 175, 176, 188, 210, 222], "q = (1/2, 1/2, 1/2)": [59, 59, 62, 62, 72, 72, 77, 77, 85, 85, 90, 90, 95, 95, 101, 101, 110, 110, 118, 118, 126, 126, 150, 150, 156, 156, 161, 161, 166, 166, 175, 175, 176, 176, 216, 216]}, "dispersion_cm-1": {"(ζ, 0, 0)": {"ζ = 0": [0, 0, 0, 52, 56, 58, 61, 67, 68, 70, 72, 77, 88, 91, 93, 95, 96, 103, 105, 115, 128, 143, 144, 151, 155, 156, 160, 160, 161, 164, 166, 170, 202, 222, 227, 232], "ζ = 1/2*": [50, 56, 60, 62, 72, 75, 76, 76, 80, 86, 86, 89, 91, 96, 98, 99, 103, 113, 119, 120, 121, 143, 149, 150, 153, 154, 156, 158, 162, 168, 170, 175, 176, 188, 210, 222], "ζ = 1": [40, 45, 47, 49, 50, 51, 51, 60, 64, 67, 72, 81, 84, 84, 92, 93, 102, 103, 104, 120, 131, 145, 146, 152, 152, 155, 157, 160, 161, 161, 163, 170, 176, 203, 230, 246]}, "(0, ζ, 0)": {"ζ = 0": [0, 0, 0, 52, 56, 58, 61, 67, 68, 70, 72, 77, 86, 91, 93, 96, 103, 105, 115, 115, 128, 143, 144, 154, 155, 156, 156, 160, 160, 161, 164, 170, 176, 203, 222, 248], "ζ = 1/2*": [25, 28, 38, 46, 55, 58, 58, 58, 66, 70, 71, 73, 85, 89, 95, 98, 103, 104, 108, 118, 130, 144, 145, 153, 153, 156, 156, 160, 161, 162, 163, 170, 176, 203, 226, 247], "ζ = 1": [40, 45, 47, 49, 50, 51, 51, 60, 64, 67, 72, 81, 84, 84, 92, 93, 102, 103, 104, 120, 131, 145, 146, 152, 152, 155, 157, 160, 161, 161, 163, 170, 176, 203, 230, 246]}, "(0, 0, ζ)": {"ζ = 0": [0, 0, 0, 52, 56, 58, 61, 67, 68, 70, 75, 77, 86, 91, 93, 95, 96, 105, 108, 115, 128, 143, 151, 155, 156, 156, 160, 160, 161, 164, 170, 176, 202, 202, 232, 232], "ζ = 1/4*": [17, 18, 32, 44, 51, 58, 59, 69, 72, 73, 78, 79, 83, 85, 91, 98, 100, 104, 108, 115, 127, 136, 151, 156, 156, 157, 158, 160, 162, 164, 171, 176, 203, 204, 231, 232], "ζ = 1/2": [32, 32, 35, 35, 59, 59, 59, 59, 72, 72, 78, 78, 85, 85, 102, 102, 102, 102, 109, 109, 126, 126, 154, 154, 157, 157, 158, 158, 163, 163, 174, 174, 205, 205, 231, 231]}}, "density_of_states": {"bin_width_cm-1": 20, "percent_of_modes": [0, 1, 10, 16, 16, 13, 4, 16, 13, 4, 5, 2, 0]}, "mean_frequency_cm-1": 119, "mean_frequency_by_element_cm-1": {"Ba": 84, "Cu": 111, "Sc": 170, "Te": 105, "Se": 140}, "debye_temperature_of_the_mean_frequency_K": 229, "widest_gap_cm-1": 0, "zero_point_energy_meV_per_atom": 22.2, "vibrational_free_energy_meV_per_atom": {"50 K": 21, "100 K": 15, "200 K": -11, "298 K": -49, "600 K": -208, "1000 K": -480}, "vibrational_entropy_J_per_K_mol_atoms": {"50 K": 6.3, "100 K": 17.1, "200 K": 32.0, "298 K": 41.5, "600 K": 58.7, "1000 K": 71.3}, "isochoric_heat_capacity_J_per_K_mol_atoms": {"50 K": 11.3, "100 K": 19.3, "200 K": 23.3, "298 K": 24.2, "600 K": 24.7, "1000 K": 24.9}, "isochoric_specific_heat_at_298_K_J_per_g_K": 0.25, "mean_on_site_force_constant_N_per_m": {"Ba": 64, "Cu": 54, "Sc": 84, "Te": 95, "Se": 100}, "rms_displacement_along_one_axis_at_298_K_Å": {"Ba": 0.104, "Cu": 0.129, "Sc": 0.102, "Te": 0.094, "Se": 0.094}, "rms_displacement_along_one_axis_at_0_K_Å": {"Ba": 0.041, "Cu": 0.054, "Sc": 0.051, "Te": 0.038, "Se": 0.042}, "rms_displacement_by_axis_at_298_K_Å": {"Ba": {"a": 0.095, "b": 0.111, "c": 0.106}, "Cu": {"a": 0.139, "b": 0.123, "c": 0.124}, "Sc": {"a": 0.096, "b": 0.099, "c": 0.11}, "Te": {"a": 0.095, "b": 0.094, "c": 0.093}, "Se": {"a": 0.092, "b": 0.1, "c": 0.09}}}, "structure": {"cell": {"a": 4.225, "b": 14.522, "c": 10.556}, "sites": [["Ba", "4c", 0, 0.2656, 0.25], ["Cu", "4c", 0, 0.5277, 0.25], ["Sc", "4a", 0, 0, 0], ["Te", "8f", 0, 0.3652, 0.5535], ["Se", "4c", 0, 0.9393, 0.25]], "relaxed_in": "r²SCAN+rVV10", "starting_structure": "a calculated one from the Open Quantum Materials Database"}, "ground_state": {"method": "r²SCAN+rVV10", "program": "dft", "energy_above_hull_meV_per_atom": 4, "magnetic_order": "none"}, "notes_on_the_results": {"notes": ["The zone's boundary is listed only where a wave doubles the cell. The softest mode there has 43% of its kinetic energy on Te, 25% on Ba, 13% on Se and 12% on Cu, and moves the atoms mostly along a.", "The spectrum has no gap wider than 6 cm⁻¹."]}, "run_times": {"this_property": ["r²SCAN+rVV10 single point, 55 runs: from 12 s (12 atoms, 192 k-points) to 78 s (24 atoms, 96 k-points) on 16 vCPUs (AMD EPYC), summing to 49 min.", "r²SCAN DFPT permittivity and Born charges with their ground state (12 atoms, 96 k-points, 324-point k-mesh for the density and further k-points of its own for the field's response): 2.6 min on 16 vCPUs (AMD EPYC).", "phonopy, phonon spectrum and thermal properties from given force constants (12 atoms): 3 s on 4 vCPUs (AMD EPYC).", "phonopy, phonon density of states from given force constants (12 atoms): 2 s on 4 vCPUs (AMD EPYC).", "phonopy, phonon dispersion from given force constants (12 atoms): 2 s on 4 vCPUs (AMD EPYC).", "Together these used 14 vCPU-hours."]}}